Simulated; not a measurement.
{"formula": "MnPd2", "space_group": "C2/m", "property": "magnetic moments under pressure", "method": {"name": "r²SCAN, from cells of slightly less and more volume with the shape and atoms relaxed, at 0 K", "program": "dft", "known_error": "In our tests of r²SCAN on three strongly magnetic metals, the net moment's fall with pressure was within 12% of the measured one in two of them, but three times too small in YFe₂, and in 29 crystals whose d ln m/d ln V was 1 or more, another meta-GGA found no magnetic order in half, and typically differed by a factor of two in the rest."}, "notes": ["r²SCAN can give V, Cr or Mn moments that are too large, or that the real metal lacks, and may then make it far too soft. In one test, on ten metals in which a third or more of the atoms were of those elements and had at least 1 μB, three bulk moduli were 24 to 43% below the measured ones, and the rest within 18%.", "The remaining notes are on the crystal's structure and ground state.", "r²SCAN can give a metal moments that are too large, or that the real one lacks, and can choose the wrong order.", "r²SCAN's large moments on Mn made several metals' volumes over 5% too large in our tests."], "caution": "The crystal's structure or ground state is in some doubt; see the notes after the results.", "structure": {"cell": {"a": 8.496, "b": 3.973, "c": 5.473, "beta": 104.85}, "sites": [["Mn", "4i", 0.34, 0, 0.1808], ["Pd", "2a", 0, 0, 0], ["Pd", "2c", 0, 0, 0.5], ["Pd", "4i", 0.3304, 0, 0.6786]], "relaxed_in": "r²SCAN", "starting_structure": "a calculated one from the Alexandria database"}, "values": {"log_moment_slope_with_log_volume": 0.36, "hydrostatic_bulk_modulus_GPa": 151}, "ground_state": {"method": "r²SCAN", "program": "dft", "energy_above_hull_meV_per_atom": 20, "magnetic_order": "antiferromagnetic"}, "notes_on_the_results": {"notes": ["With 2% less and more volume (steps of 0.02 in ln V), and the shape and atoms relaxed, in the same magnetic order, the pressure changes by +3.17 and −2.86 GPa, which is a bulk modulus of 151 GPa. Each 1% of volume changes a by 0.27%, b by 0.38% and c by 0.31%, and the angles too.", "The integral of the spin density's size, which is 1.51 μB per atom, changes by −0.73% when squeezed and by +0.70% when stretched, so d ln m/d ln V is 0.36.", "The remaining notes are on the crystal's structure and ground state.", "The crystal lies 20 meV per atom above another structure of this formula, one from the Materials Project in space group Pnma."]}, "run_times": {"this_property": ["r²SCAN relaxation in a fixed cell, 9 runs (12 atoms, 525 k-points, spin-polarised): from 32 s (1 step) to 56 s (3 steps) on 16 vCPUs (AMD EPYC), summing to 6.2 min."]}}